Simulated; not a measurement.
{"formula": "Ni3O4", "space_group": "Cmmm", "property": "lattice thermal conductivity", "of": {"temperature_K": 300}, "method": {"name": "the phonons' Boltzmann equation with three-phonon, four-phonon and isotope scattering but none by spins, and wave-like tunnelling between branches, on forces from r²SCAN+U", "program": "The DFT code, phono3py 4.13 and FourPhonon 1.3, with our own scripts for the force constants", "known_error": "In our test of r²SCAN near 300 K on 44 crystals that are bonded in three dimensions, it lay typically 13% above single crystals' measured values and 50% above polycrystals', and one in ten was off by a factor of 2. None of those was a metal or a magnet, or held hydrogen."}, "notes": ["The conductivity is a mean over directions, for the perfect lattice as it is at 0 K, whether or not that survives to this temperature.", "The force constants were fitted to the forces in 72 randomly displaced supercells, with Born charges found by perturbation theory with PBEsol+U, on the crystal as relaxed in that.", "The forces are those of the antiferromagnetic state that was calculated, at 0 K. Heat that the spins carry is left out, and so is their scattering of phonons. That scattering would lower the lattice's part, above all where the spins are disordered. In our test at 300 K, MnF₂, MnO and MnTe, and NiO and Fe₂O₃ with a U, came out at 0.7 to 1.4 times their measured conductivities, but Cr₂O₃ at 3.4 times.", "The strongest bonds set the cubic forces' share, which says little of a loosely held atom.", "The carriers' medians are weighted by the heat that each mode carries, and that of the free path needn't be the product of the other two. These medians follow whichever modes still carry the heat, so more scattering can raise them.", "The carriers' speed along a direction is only its part that way, and the figures that name no direction are of the mean.", "Branches are counted from the lowest at each wavevector.", "The phonons' mesh has 1,530 wavevectors, and a listed mode's share of the heat is that of all its equivalent wavevectors together. The modes nearest Γ also stand for the longer waves that the mesh misses, so their shares, and those of the lowest frequencies, depend on the mesh.", "Tunnelling between branches is in the conductivity, and is left out of the shares of the heat and of the medians. Tunnelling isn't calculated again for any figure in grains, with one isotope or without four-phonon scattering.", "The grains' walls are taken to scatter every phonon.", "The heat capacity and the diffusivity too are the vibrations' alone.", "Wavevectors q are in the reciprocal axes of the conventional cell.", "The remaining notes are on the crystal's structure and ground state.", "In our tests on oxides of divalent Mn or Ni, the gap in r²SCAN with a U was mostly too narrow, by up to 1.8 eV.", "r²SCAN+U can choose the wrong magnetic order, or give one to a crystal that really has none."], "values": {"conductivity_W_per_m_K": 24, "conductivity_by_axis_W_per_m_K": {"a": 17, "b": 18, "c": 36}, "isotopically_pure_conductivity_W_per_m_K": 25, "conductivity_in_100_nm_grains_W_per_m_K": 13, "lattice_thermal_diffusivity_mm2_per_s": 7.8, "isochoric_heat_capacity_MJ_per_m3_K": 3.06, "heat_carriers": {"median_free_path_nm": 59, "median_speed_km_per_s": 3.8, "median_lifetime_ps": 14, "percent_of_heat_capacity_that_carries_half_the_heat": 1.3}, "heat_carriers_along_the_best_direction": {"median_speed_km_per_s": 3.0, "median_lifetime_ps": 9.9, "percent_of_heat_capacity_that_carries_half_the_heat": 1.4}, "heat_carriers_along_the_worst_direction": {"median_speed_km_per_s": 2.9, "median_lifetime_ps": 23, "percent_of_heat_capacity_that_carries_half_the_heat": 0.33}, "frequency_below_which_heat_is_carried_cm-1": {"50%": 97, "90%": 254}, "percent_of_heat_by_frequency_cm-1": {"0 to 50": 21, "50 to 100": 31, "100 to 150": 20, "150 to 200": 11, "200 to 250": 7, "250 to 300": 3, "300 to 350": 2, "350 to 400": 1, "over 400": 4}, "percent_of_heat_by_branch": {"1": 22, "2": 30, "3": 28, "4": 4, "5": 2, "6": 3, "7 to 21": 10}, "modes_that_carry_the_most_heat": [{"branch": 3, "at": "q = (0, 0, 1/17)", "equivalent_wavevectors": 2, "frequency_cm-1": 54, "speed_km_per_s": 7.8, "lifetime_ps": 100, "percent_of_heat": 3.8}, {"branch": 2, "at": "q = (0, 0, 1/17)", "equivalent_wavevectors": 2, "frequency_cm-1": 27, "speed_km_per_s": 3.9, "lifetime_ps": 320, "percent_of_heat": 2.9}, {"branch": 1, "at": "q = (0, 1/5, 0)", "equivalent_wavevectors": 2, "frequency_cm-1": 32, "speed_km_per_s": 3.9, "lifetime_ps": 250, "percent_of_heat": 2.8}, {"branch": 3, "at": "q = (1/9, 0, 0)", "equivalent_wavevectors": 2, "frequency_cm-1": 39, "speed_km_per_s": 6.1, "lifetime_ps": 150, "percent_of_heat": 2.8}, {"branch": 2, "at": "q = (1/9, 0, 0)", "equivalent_wavevectors": 2, "frequency_cm-1": 25, "speed_km_per_s": 4.0, "lifetime_ps": 280, "percent_of_heat": 2.3}, {"branch": 3, "at": "q = (0, 1/5, 1/17)", "equivalent_wavevectors": 4, "frequency_cm-1": 75, "speed_km_per_s": 6.8, "lifetime_ps": 42, "percent_of_heat": 2.2}, {"branch": 2, "at": "q = (1/9, 0, 1/17)", "equivalent_wavevectors": 4, "frequency_cm-1": 36, "speed_km_per_s": 3.9, "lifetime_ps": 140, "percent_of_heat": 2.2}, {"branch": 2, "at": "q = (0, 1/5, 0)", "equivalent_wavevectors": 2, "frequency_cm-1": 33, "speed_km_per_s": 3.9, "lifetime_ps": 150, "percent_of_heat": 1.7}], "heat_capacity_weighted_anharmonic_linewidth_percent_of_frequency": 1.1, "cubic_forces_at_classical_thermal_displacements_percent_of_harmonic": 13, "four_phonon_percent_of_heat_carrying_phonons_scattering": 3, "tunnelling_percent_of_conductivity": 1}, "structure": {"cell": {"a": 5.943, "b": 8.2, "c": 2.847}, "sites": [["Ni", "2a", 0, 0, 0], ["Ni", "4f", 0.25, 0.25, 0.5], ["O", "4h", 0.2067, 0, 0.5], ["O", "4i", 0, 0.2271, 0]], "relaxed_in": "r²SCAN+U (U = 2.4 eV on Ni)", "starting_structure": "a calculated one from the Materials Project"}, "ground_state": {"method": "r²SCAN+U", "program": "dft", "energy_above_hull_meV_per_atom": 10, "magnetic_order": "antiferromagnetic"}, "notes_on_the_results": {"notes": ["The conductivity would be 4% higher without four-phonon scattering, and 2% lower in the relaxation-time approximation.", "Our own correction for the longest sound waves, which phono3py's mesh samples poorly, gives 12% of the conductivity.", "A separate calculation of its harmonic spectrum, by frozen waves, found no imaginary mode at its own wavevectors."]}, "run_times": {"this_property": ["Drawing of randomly displaced supercells: 2 s on 4 vCPUs (AMD EPYC).", "r²SCAN+U single point, 76 runs (spin-polarised): from 15 s (42 atoms, 12 k-points) to 2.4 min (70 atoms, 32 k-points) on 16 vCPUs, summing to 50 min.", "PBEsol+U single point, 2 runs (14 atoms, spin-polarised): 10 s (4×4×4 k-mesh) and 20 s (300 k-points) on 4 vCPUs (AMD EPYC).", "PBEsol+U relaxation (14 atoms, 4×4×4 k-mesh, spin-polarised, 5 steps): 14 s on 4 vCPUs (AMD EPYC).", "PBEsol+U single point with band energies (14 atoms, 300 k-points, bands at 73 k-points, spin-polarised): 10 s on 16 vCPUs (AMD EPYC).", "PBEsol+U single point with band energies (14 atoms, 300 k-points, bands at 9 k-points, spin-polarised): 20 s on 4 vCPUs (AMD EPYC).", "PBEsol+U DFPT permittivity and Born charges with their ground state (14 atoms, 192 k-points, 384-point k-mesh for the field's response in a reduced basis, spin-polarised): 4.5 min on 16 vCPUs (AMD EPYC).", "phono3py and FourPhonon, phonon Boltzmann transport with three-phonon scattering and randomly sampled four-phonon processes, after a fit of force constants to given forces (7 atoms, 1,530 three-phonon q-points): 5.2 min on 16 vCPUs (AMD EPYC).", "Together these used 16 vCPU-hours."]}}